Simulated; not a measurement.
{"formula": "CaMg2Ga6", "space_group": "P6/mmm", "property": "electric field gradients and quadrupole couplings", "method": {"name": "r²SCAN", "program": "dft", "known_error": "In our tests on 74 crystals, 83 quadrupole couplings of various elements lay typically 10% from the measured ones, and within 25% four times in five, though small ones can be far off."}, "notes": ["The gradients are for atoms at rest. Vzz is the tensor's principal value of largest size. A coupling is the size of eQVzz/h, for the isotope's tabulated quadrupole moment Q (Stone, IAEA, INDC(NDS)-0833, 2021)."], "caution": "Some of these results are doubtful; see the notes after them.", "structure": {"cell": {"a": 7.498, "c": 3.638}, "sites": [["Ca", "1a", 0, 0, 0], ["Mg", "2c", "1/3", "2/3", 0], ["Ga", "6k", 0.3373, 0, 0.5]], "relaxed_in": "r²SCAN", "starting_structure": "a calculated one from the Alexandria database"}, "values": {"sites": {"Ca": {"Vzz_1e21_V_per_m2": 0.65, "asymmetry": 0.0, "isotope": "43Ca", "quadrupole_coupling_size_MHz": 0.639, "highest_NQR_line_MHz": 0.137}, "Mg": {"Vzz_1e21_V_per_m2": 0.28, "asymmetry": 0.0, "isotope": "25Mg", "quadrupole_coupling_size_MHz": 1.36, "highest_NQR_line_MHz": 0.409}, "Ga": {"Vzz_1e21_V_per_m2": 7.82, "asymmetry": 0.68, "Vzz_axis": "along c", "isotope": "69Ga", "quadrupole_coupling_size_MHz": 32.3, "highest_NQR_line_MHz": 17.4}}}, "ground_state": {"method": "r²SCAN", "program": "dft", "energy_above_hull_meV_per_atom": 86, "magnetic_order": "none"}, "notes_on_the_results": {"notes": ["By Löwdin's projections, Ga's p orbital along the axis of Vzz holds 0.79 electrons, and the two across it 0.85 each on average. These counts move charge from anions to cations, so they compare only between sites with like neighbours, and to about 0.03 electron. In our tests an imbalance of under 0.2 electron followed the gradient poorly.", "At Ca and Mg, a coarser mesh of k-points may change the gradient by up to a quarter, or by 0.04 × 10²¹ V/m² where it is small.", "The remaining notes are on the crystal's structure and ground state.", "Started from a learned potential's guess instead, DFT relaxes the crystal into another form, with space group P6/mmm and 20.50 Å³ per atom, which is 5 meV per atom lower."]}, "run_times": {"this_property": ["r²SCAN single point with electric field gradients (9 atoms, 2,662 k-points): 15 s on 16 vCPUs (Intel Xeon).", "r²SCAN single point with electric field gradients (9 atoms, 1,458 k-points): 40 s on 4 vCPUs (Intel Xeon).", "r²SCAN single point (9 atoms, 686 k-points): 30 s on 4 vCPUs (Intel Xeon).", "Together these used 8.7 vCPU-minutes."]}}